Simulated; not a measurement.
{"formula": "Y2CoF8", "space_group": "C2/m", "property": "orbital make-up of the electronic states", "method": {"name": "r²SCAN+U (U = 2.3 eV on Co), with Löwdin's projections of the states", "program": "our DFT code", "known_error": "In our tests on eleven compounds of Cr to Ni, VASP's U, which acts on other orbitals than our DFT code's, gave the d states 1 to 9 points more of the valence edge, in one made the lowest empty state another band's, and moved the d states' centre up by up to 0.4 eV and the anion's p down by up to 0.6 in the five where those were compared, while another choice of orbitals often changes a share by 10 to 60% of itself."}, "notes": ["Our DFT code projects the states on free atoms' orbitals, made orthogonal by Löwdin's method, and our own script averages over energy, so counts and shares are approximate.", "A shell's centre is the mean energy of the middle 80% of its filled states, over all its element's atoms, and its marks are the means around their 10% and 90% points. Its count includes its share of the bonds, so a formally empty shell has one too.", "What a shell has below the lowest energy that is counted, as in the 2s bands of N, O and F, is left out, so its count can be short.", "Energies are from the valence-band top, and states are counted down to −12 eV. A shell may have gaps between its marks, so its centre is a mean and needn't be a level. Weight in a distant band can pull a mark far out, and the centre too.", "The U lowers the filled states of the shell that it acts on and raises the empty ones, so these figures depend on its size.", "The shares of the highest filled and the lowest empty state are means over any states that are degenerate with them. Those within 0.3 eV can differ, since a flatter band nearby can outweigh that state.", "The rest of the states lies in shells that aren't named, such as most elements' outer s, or in no orbital, as between the atoms. Most metals' empty p shells aren't projected on, so their neighbours' counts and shares take in part of that weight.", "The d shell of Y is wide enough to take in part of the neighbours' states, so its weight in the filled states can be too high.", "The remaining notes are on the crystal's structure and ground state.", "In our tests on five chlorides and bromides, the gap in r²SCAN with a U was up to 1.5 eV too narrow. We have tested no fluoride, whose gap may be several eV too narrow.", "r²SCAN+U can choose the wrong magnetic order, or give one to a crystal that really has none."], "caution": "The crystal's structure or ground state is in some doubt; see the notes after the results.", "structure": {"cell": {"a": 9.498, "b": 7.041, "c": 4.569, "beta": 108.36}, "sites": [["Y", "4i", 0.3248, 0, 0.6161], ["Co", "2a", 0, 0, 0], ["F", "4i", 0.1326, 0, 0.7529], ["F", "4i", 0.4213, 0, 0.2024], ["F", "8j", 0.1504, 0.1927, 0.2656]], "relaxed_in": "r²SCAN+U (U = 2.3 eV on Co)", "starting_structure": "a calculated one from the Alexandria database"}, "values": {"filled_shells": {"Y 4d": {"electrons_per_atom": 0.9, "centre_eV": -4.96, "lower_mark_eV": -6.0, "upper_mark_eV": -3.5}, "Co 3d": {"electrons_per_atom": 7.1, "centre_eV": -2.15, "lower_mark_eV": -5.6, "upper_mark_eV": -0.1}, "F 2p": {"electrons_per_atom": 5.6, "centre_eV": -4.22, "lower_mark_eV": -5.7, "upper_mark_eV": -2.8}}, "shares_within_0.3_eV_of_the_valence_band_top_percent": {"Co 3d": 87, "F 2p": 12, "Y 4d": 1}, "shares_within_0.3_eV_of_the_conduction_band_bottom_percent": {"Co 3d": 95, "F 2p": 3, "Y 4d": 1}, "shares_of_the_highest_filled_state_percent": {"Co 3d": 88, "F 2p": 11}, "shares_of_the_lowest_empty_state_percent": {"Co 3d": 95, "Y 4d": 3, "F 2p": 2, "the rest": 1}, "other_spins_edge_below_the_valence_band_top_eV": 0.86, "other_spins_edge_above_the_conduction_band_bottom_eV": 1.54, "top_and_bottom_have_opposite_spins": false}, "ground_state": {"method": "r²SCAN+U", "program": "our DFT code", "energy_above_hull_meV_per_atom": 52, "magnetic_order": "ferromagnetic", "kind_of_order_is_decided_in_this_method": false}, "notes_on_the_results": {"notes": ["The remaining notes are on the crystal's structure and ground state.", "The magnetic order is undecided, since the lowest states are too close to rank with confidence.", "The gap depends on the order: in r²SCAN+U and on the same k-points, another state, with opposed spins and no net moment, has a gap that is 0.06 eV wider.", "The electrons with a U may settle in several states, and this is the lowest that a search found in this cell."]}, "run_times": {"this_property": ["Our DFT code, r²SCAN+U single point with density of states (11 atoms, 150 k-points, 1,300-point k-mesh for the density of states, spin-polarised): 37 s on 16 vCPUs (AMD EPYC)."]}}